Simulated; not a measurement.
{"material": "amorphous Si₇₄Zr₁₆B₁₀ oxide", "family": "silicate glasses and oxynitrides", "design": {"base": "Si", "second": "B", "second_percent": 10, "third": "Zr", "third_percent": 16, "fourth": null, "fourth_percent": 0, "nitrogen": 0}, "nominal_atomic_percent": {"B": 3.39, "O": 66.1, "Si": 25.08, "Zr": 5.42}, "method": "One cell of this glass, which learned potentials quenched from the melt and DFT then relaxed. One cell's values scatter about the glass's. Springs kept the hot anions from pairing. So fast a quench leaves more disorder than a real glass has, and the composition may really crystallise or unmix. VASP then calculated the cells in r²SCAN+rVV10 at one k-point, without spin. A learned potential proposes how the ions follow a strain or a field, and directions in which it slides are pinned. That can leave one cell's modulus a fifth too high. The moduli are Voigt's averages, an upper bound. Neighbours are counted within 1.32 times the cation's usual distance to its three nearest anions, and their means are over the cations. The mean bond length averages each kind of bond's median. The formation energy is from the elements' crystals and molecules, with no correction. The electrons' responses are plain r²SCAN's. The spectrum is of independent electrons on a finer mesh, with the empty bands raised by HSE06's shift. Tauc's line is fitted where α is 30,000 to 200,000 per cm, and no gap is given where it ends well below the cells' lowest transitions. The index is at 633 nm, from ε∞ in a finite field, with that spectrum's dispersion.", "check_against_measurements": {"summary": "Against measurements on dense films and bulk glasses of oxides and oxynitrides, this method's mean error, and its root-mean-square error in a change, were: density 1% low and 5% (45 cases); Young's modulus 18% low and 21% (29 cases); index 1% high and 3% (34 cases); dielectric constant κ 3% low and 37% (76 cases); Tauc gap 13% low and 23% (31 cases, and 1 with no value). Over amorphous materials of all sorts, they were 1% high and 2% for 50 bond lengths, and 1% high and 13% for 53 coordination numbers. No formation energy or thermal conductivity was compared.", "properties": {"density": {"bar": "met", "least_change_taken_as_resolved": "12%"}, "Young's modulus": {"bar": "missed, with an error in a change of 21% (23% among films), against a bar of 11% and 64% for predicting no change", "least_change_taken_as_resolved": "26%"}, "refractive index": {"bar": "missed, with an error in a change of 4.1% among films, against a bar of 3.5% and 19% for predicting no change", "least_change_taken_as_resolved": "7%"}, "dielectric constant κ": {"bar": "missed, with an error in a change of 37% (45% among films), against a bar of 15% and 90% for predicting no change", "least_change_taken_as_resolved": "45%"}, "Tauc gap": {"bar": "missed, with an error in a change of 23%, against a bar of 9% and 39% for predicting no change", "least_change_taken_as_resolved": "26%"}, "mean bond length": {"bar": "missed, with an error in a change of 2.7% among films, against a bar of 2% and 22% for predicting no change", "least_change_taken_as_resolved": "4%"}, "mean coordination number": {"bar": "missed, with an error in a change of 13% (15% among films), against a bar of 10% and 69% for predicting no change", "least_change_taken_as_resolved": "17%"}}}, "caution": "Some of these results are doubtful; see the notes after them.", "atoms_in_the_cell": {"B": 2, "O": 65, "Si": 25, "Zr": 6}, "density_g_per_cm3": 2.643, "youngs_modulus_gpa": 52.781, "mean_coordination": 4.182, "mean_bond_length_angstrom": 1.711, "formation_energy_ev_per_atom": -3.042, "bulk_modulus_gpa": 30.65, "shear_modulus_gpa": 21.756, "failures": [], "structure_from_the_learned_potential": {"cubic_cell_side_angstrom": 11.363, "positions_angstrom": {"B": [[7.73, 8.084, 1.17], [5.38, 5.208, 4.069]], "O": [[10.827, 10.076, 9.311], [5.352, 7.411, 9.958], [1.462, 8.236, 9.916], [6.311, 5.845, 3.33], [8.228, 9.171, 0.477], [8.956, 4.475, 9.896], [7.83, 7.93, 9.381], [1.492, 6.478, 3.905], [9.233, 8.177, 7.186], [10.616, 6.921, 5.366], [10.126, 6.814, 9.34], [1.759, 4.953, 1.86], [3.998, 8.206, 6.342], [6.08, 8.862, 7.721], [6.976, 3.536, 8.282], [10.788, 9.55, 5.543], [9.545, 3.441, 7.621], [4.513, 9.304, 3.569], [3.156, 6.79, 8.544], [11.312, 9.647, 3.003], [4.421, 6.075, 4.595], [5.686, 1.504, 5.135], [1.129, 7.63, 1.575], [3.844, 9.746, 8.575], [0.284, 4.907, 9.411], [8.542, 11.19, 10.176], [10.878, 1.058, 10.457], [8.533, 7.006, 1.345], [0.478, 8.024, 7.389], [7.706, 2.868, 3.979], [2.597, 5.666, 10.912], [6.239, 9.912, 10.131], [10.453, 5.546, 0.375], [8.241, 1.983, 1.569], [3.624, 1.439, 10.536], [8.773, 4.449, 2.102], [11.227, 4.488, 4.739], [3.842, 3.653, 0.686], [3.527, 6.89, 1.992], [10.24, 2.545, 3.285], [10.49, 6.223, 2.899], [10.802, 2.154, 5.851], [4.662, 3.641, 9.549], [3.717, 9.225, 11.354], [1.856, 10.951, 10.021], [1.45, 3.189, 11.248], [3.055, 1.438, 5.965], [5.804, 1.802, 2.548], [6.704, 11.354, 0.79], [6.467, 8.118, 1.647], [4.825, 4.666, 7.151], [1.453, 2.504, 4.122], [0.631, 2.249, 8.222], [2.044, 9.39, 4.551], [0.816, 0.207, 4.797], [1.8, 5.654, 6.739], [5.24, 3.858, 4.213], [8.255, 5.793, 7.78], [3.195, 0.321, 3.708], [0.291, 9.763, 0.383], [4.788, 10.852, 6.462], [9.804, 0.851, 8.051], [6.035, 2.327, 11.358], [2.344, 9.942, 2.055], [4.994, 1.951, 7.608]], "Si": [[2.377, 4.365, 0.482], [10.553, 2.184, 7.439], [1.986, 6.483, 2.353], [0.914, 9.23, 1.759], [9.981, 0.107, 9.489], [8.843, 7.186, 8.384], [6.326, 8.46, 9.263], [6.116, 2.525, 3.974], [9.533, 5.807, 1.69], [0.771, 9.679, 10.198], [2.144, 1.137, 4.649], [8.778, 2.978, 2.751], [6.719, 1.551, 1.242], [10.632, 8.181, 6.369], [4.623, 1.09, 6.276], [3.117, 10.062, 3.488], [10.306, 5.356, 10.155], [0.531, 10.016, 4.487], [4.55, 2.769, 10.899], [11.322, 6.011, 4.263], [5.361, 3.487, 8.088], [7.502, 10.404, 11.114], [4.629, 9.401, 7.171], [11.271, 2.905, 4.498], [8.394, 4.274, 8.37]], "Zr": [[1.298, 1.706, 9.989], [3.651, 6.201, 6.568], [3.972, 10.706, 10.251], [3.412, 7.41, 10.445], [5.135, 7.494, 2.954], [1.139, 6.489, 8.424]]}}, "structure_relaxed_by_dft": {"cubic_cell_side_angstrom": 11.323, "positions_angstrom": {"B": [[7.727, 8.081, 1.15], [5.326, 5.175, 4.03]], "O": [[10.814, 10.009, 9.254], [5.361, 7.347, 10.031], [1.511, 8.227, 9.966], [6.251, 5.79, 3.252], [8.188, 9.216, 0.497], [8.877, 4.396, 9.902], [7.815, 7.879, 9.377], [1.528, 6.486, 3.886], [9.28, 8.132, 7.238], [10.658, 6.952, 5.379], [10.111, 6.724, 9.397], [1.711, 4.952, 1.842], [3.896, 8.197, 6.307], [5.997, 8.711, 7.704], [6.942, 3.495, 8.234], [10.875, 9.543, 5.68], [9.515, 3.383, 7.609], [4.5, 9.273, 3.498], [3.228, 6.78, 8.563], [11.235, 9.574, 3.063], [4.385, 6.07, 4.559], [5.679, 1.471, 5.108], [1.078, 7.613, 1.561], [3.831, 9.739, 8.582], [0.22, 4.726, 9.373], [8.492, 11.138, 10.042], [10.813, 1.048, 10.369], [8.565, 7.028, 1.289], [0.558, 7.887, 7.49], [7.679, 2.844, 3.961], [2.348, 5.661, 10.756], [6.208, 9.854, 10.063], [10.438, 5.443, 0.417], [8.218, 2.008, 1.532], [3.641, 1.475, 10.521], [8.71, 4.482, 2.142], [11.211, 4.507, 4.72], [3.784, 3.776, 0.613], [3.498, 6.864, 1.846], [10.226, 2.571, 3.234], [10.447, 6.258, 2.917], [10.775, 2.164, 5.785], [4.605, 3.684, 9.462], [3.764, 9.211, 0.046], [1.862, 10.922, 10.046], [1.383, 3.134, 11.255], [3.053, 1.413, 5.916], [5.775, 1.805, 2.509], [6.623, 0.085, 0.652], [6.454, 8.07, 1.612], [4.837, 4.653, 7.057], [1.481, 2.543, 4.068], [0.659, 2.188, 8.146], [2.07, 9.396, 4.543], [0.821, 0.245, 4.721], [1.804, 5.53, 6.851], [5.191, 3.826, 4.197], [8.262, 5.749, 7.782], [3.205, 0.351, 3.626], [0.213, 9.748, 0.402], [4.788, 10.787, 6.449], [9.792, 0.791, 7.936], [6.019, 2.483, 11.318], [2.284, 9.913, 2.034], [4.957, 1.937, 7.578]], "Si": [[2.266, 4.377, 0.433], [10.537, 2.147, 7.372], [1.962, 6.478, 2.312], [0.844, 9.207, 1.774], [9.95, 0.076, 9.389], [8.858, 7.128, 8.414], [6.299, 8.376, 9.253], [6.086, 2.504, 3.95], [9.512, 5.806, 1.703], [0.773, 9.652, 10.198], [2.158, 1.163, 4.581], [8.747, 2.989, 2.734], [6.687, 1.62, 1.189], [10.703, 8.145, 6.46], [4.616, 1.061, 6.249], [3.109, 10.048, 3.438], [10.251, 5.235, 10.163], [0.547, 9.996, 4.516], [4.519, 2.846, 10.836], [11.31, 6.033, 4.26], [5.332, 3.477, 8.021], [7.459, 10.399, 11.02], [4.572, 9.346, 7.168], [11.255, 2.929, 4.447], [8.364, 4.217, 8.354]], "Zr": [[1.281, 1.694, 9.945], [3.613, 6.182, 6.563], [3.99, 10.701, 10.259], [3.424, 7.389, 10.508], [5.105, 7.455, 2.893], [1.204, 6.352, 8.568]]}}, "notes_on_the_results": {"known_limit": "Over the 6 cells of amorphous Si₇₄Zr₁₆B₁₀ oxide, 2 of the 20 B atoms have only two neighbours. The learned potential's fast quench often leaves such atoms, so boron's coordination here, and the properties that depend on it, needn't be a real glass's."}, "run_times": ["melt and quench on the learned potential PET-MAD-S 1.6, 6 runs (98 to 100 atoms): 3,098 to 3,326 s each on 4 vCPUs (Intel Xeon).", "r²SCAN+rVV10 relaxation in VASP, 6 runs (98 to 100 atoms): 312 to 757 s each on 16 vCPUs (AMD EPYC).", "r²SCAN response to a field in VASP, 4 runs (98 to 100 atoms): 918 to 2,392 s each on 16 vCPUs (AMD EPYC, Intel Xeon).", "r²SCAN+rVV10 force constants in VASP, 4 runs (98 to 100 atoms): 479 to 672 s each on 16 vCPUs (AMD EPYC, Intel Xeon).", "r²SCAN+rVV10 elastic constants in VASP, 6 runs (98 to 100 atoms): 685 to 1,721 s each on 16 vCPUs (AMD EPYC, Intel Xeon).", "HSE06 levels in VASP, 4 runs (98 to 100 atoms): 134 to 188 s each on 16 vCPUs (AMD EPYC, Intel Xeon).", "r²SCAN optical spectrum in VASP, 4 runs (98 to 100 atoms): 443 to 1,215 s each on 16 vCPUs (AMD EPYC, Intel Xeon).", "r²SCAN response to a field in VASP (again, by damped steps, as the Born charges had missed their sum rule) (100 atoms): 1,841 s on 16 vCPUs (Intel Xeon)."]}